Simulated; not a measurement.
{"formula": "AgBO2", "space_group": "Cc", "property": "point defect", "of": {"defect": "Be on B's site"}, "method": {"name": "HSE06 supercell at one k-point, with the atoms held where r²SCAN left them after a search in PBEsol, and corrected for its size", "program": "VASP 6.6.1, with our DFT code for the band gap and the permittivities, and pydefect 0.10.1 for the correction", "known_error": "Only two deep acceptors' levels were checked, which were 0.06 and 0.13 eV deeper than measured."}, "notes": ["Charges from +1 to −1 were calculated, in a supercell of 72 atoms whose images lie 10.4 Å apart. There, at one mean-value k-point, away from Γ, VASP relaxed seven defect structures with PBEsol, and then, with r²SCAN, the best at each charge that the defect held. A relaxation stops, often at its first step in the second functional, once it is predicted to gain under 4 meV more in the first or 8 meV in the second, and that gain is counted. One that runs out of steps may have up to 50 meV left. The size correction (after Kumagai and Oba) uses a static permittivity of 4.4 to 7.5 by axis.", "Only the nearest neighbours are listed, so longer bonds may be left out.", "The remaining notes are on the crystal's structure and ground state.", "r²SCAN puts Cu's and Ag's filled d levels too high, so such a compound's gap is typically 0.8 to 1.5 eV too narrow, and can close."], "caution": "Some of these results are doubtful; see the notes after them.", "values": {"host_band_gap_eV": 2.77, "stable_charges": [0, -1], "further_charges_may_be_stable": true, "transition_levels": [{"charges": "0/-1", "above_valence_band_eV": null, "below_conduction_band_eV": null}]}, "structure": {"cell": {"a": 4.263, "b": 12.31, "c": 4.413, "beta": 99.51}, "sites": [["Ag", "4a", 0, 0.2405, 0], ["B", "4a", 0.1445, 0.0493, 0.6115], ["O", "4a", 0.0832, 0.0366, 0.2938], ["O", "4a", 0.2612, 0.1445, 0.7315]], "relaxed_in": "r²SCAN", "starting_structure": "a calculated one from the Open Quantum Materials Database"}, "ground_state": {"method": "r²SCAN", "program": "our DFT code", "energy_above_hull_meV_per_atom": 63, "magnetic_order": "none"}, "notes_on_the_results": {"notes": ["VASP then ran HSE06 on two of the defect's structures and on the perfect cell, with the atoms held. Those are the states that were stable in r²SCAN or might become so, and the hybrid hasn't tested any other charge. The valence-band top is the perfect cell's highest level, moved by r²SCAN's step from its k-point to the true top, and the gap of 2.8 eV is HSE06's by our DFT code.", "As the Fermi level rises through the gap, the defect's charge goes from 0 to −1. (0/−1) isn't settled: at a charge of 0, no state was found that holds its hole, but with a calculated band mass of 1.1 free-electron masses that would be bound too tightly for a hydrogen-like model. It isn't known whether the defect can turn positive.", "Counting from the valence-band top, the study from r²SCAN's energies, in the same gap, has (0/−1) not settled.", "At a charge of −1, it has 3 O at 1.51 to 1.55 Å, where B had 3 O at 1.35 to 1.39 Å.", "In HSE06 some of the charge is in a band at a charge of 0, so that state is left out.", "These further numbers aren't settled. A state at a charge of 0 isn't counted, since some of the charge is in a band. If it is counted, then by HSE06's own states, at 0 and −1, (0/−1) lies 0.47 eV above the valence-band top. The energy of so spread a hole depends on the cell. At its one k-point, the perfect crystal's highest filled level lies 0.02 eV below the valence-band top, and the hole gains up to 0.13 eV by exchange with itself.", "HSE06 often makes so wide a gap too narrow, by a few tenths of an eV or, in the widest, by over 2 eV, so levels may lie further from one edge or both than is given, and one just inside the true gap may be missed.", "The remaining notes are on the crystal's structure and ground state.", "Another structure of this formula, one from the Materials Project in space group Pbcn, lies 63 meV per atom below the crystal."]}, "run_times": {"this_property": ["Our DFT code, r²SCAN single point (8 atoms, 80 k-points): 17 s on 4 vCPUs (AMD EPYC 7R43).", "Our DFT code, HSE06 single point (8 atoms, 80 k-points): 35 s on 16 vCPUs (AMD EPYC).", "Our DFT code, r²SCAN single point with band energies (8 atoms, 240 k-points, bands at 4 k-points): 17 s on 4 vCPUs (AMD EPYC).", "Our DFT code, r²SCAN DFPT Γ-point phonons, permittivity and Born charges with their ground state (8 atoms, 135 k-points, further k-points of its own for the field's response): 34 s on 16 vCPUs (AMD EPYC).", "pydefect, finite-size charge corrections, 7 runs: 2 s each on 4 vCPUs, summing to 14 s.", "Its runs, timed or not, include those on the perfect crystal, and the semilocal search for the defect's structures."]}}